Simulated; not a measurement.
{"material": "WB₂ on H-terminated diamond(001)", "family": "contacts to diamond", "design": {"semiconductor": "diamond", "face": "(001)", "contact": "WB2", "termination": "H"}, "name": "WB₂ on H-terminated diamond(001)", "semiconductor": "diamond", "semiconductor_face": "(001)", "contact": "WB2", "contact_structure": "relaxed from COD 1510852", "contact_space_group": "P6_3/mmc", "spin": "none, so any magnetic order is left out", "terminating_element": "H", "segregated_element": null, "method": "Periodic cells of alternating semiconductor and contact, each with two interfaces and its own orientation of the contact, which takes the strain. The learned potential PET-MAD chose each cell's endings and arrangement. Our DFT code then relaxed all but the semiconductor's middle in r²SCAN (PAW, 480 eV). The shape in which cell 1 was searched couldn't hold the diamond's dimers in straight rows, so after its relaxation it was doubled, its dimers were aligned, and the potential and then r²SCAN relaxed it again, on the same k-points. A barrier joins r²SCAN's Fermi level to the bulk's HSE06 band edges through the electrostatic potential in that middle, with spin–orbit coupling in the valence edge. It and the interface energy are means of the cell's two interfaces. The interface energy is against the bulk semiconductor and the strained contact, whose strain energy is the learned potential's, at the chemical potentials given, which are in the middle of any range that is left free, and against the pure element for any added atoms. That with no reservoir has each cell at the potentials that favour it least, of those that the two crystals allow. A relaxation has settled once its forces are under 0.12 eV/Å and the next step promises under 0.03 eV, or once they are under 0.35 eV/Å and two steps have gained under 0.03 eV.", "check_against_measurements": {"summary": "This method failed its comparison with measurements on such contacts. Against published hole barriers of 38 contacts on bare or terminated diamond, it was 0.62 eV off (root mean square), and 0.31 eV too high on average. The difference between two contacts or terminations was 0.66 eV off, which ties with the 0.67 eV of predicting none. Compounds and interface energies are unchecked. That comparison came before terminated faces were made to keep their order, and a rerun of most of those cases was no better. The calculated gap is 5.30 eV, against a measured 5.47 (as quoted by Baumann and Nemanich, Journal of Applied Physics 83, 2072, 1998). So these values are this method's, and aren't known to be a real contact's.", "properties": {}}, "notes": ["every interface is clean and at 0 K; the search lets the outer 3 to 4 Å of each crystal mix, which for a reactive metal can take up most or all of the contact, as that may be only 11 Å thick", "the search is short and can miss the lowest arrangement, and the barriers have no image lowering or band bending", "the k-mesh is shifted to leave out the zone's centre, so states at a band's very edge aren't sampled; a negative barrier means that the Fermi level lies in the band, and its size is rough", "VASP supplied the band edges' small steps from the k-mesh to the true extrema, and the spin–orbit shift", "each face has one terminating atom for each of its outer atoms, and the search favoured arrangements that keep that layer on it under the contact"], "caution": "Some of these results are doubtful; see the notes after them.", "electron_barrier_eV": 4.92, "hole_barrier_eV": 0.38, "hse06_band_gap_eV": 5.3, "interface_energy_J_per_m2": 1.75, "interface_energy_with_no_reservoir_J_per_m2": 2.29, "values_are": "means over the cells", "cells_without_a_result": 0, "barrier_standard_error_eV": 0.1, "barrier_standard_error_is": "from the 0.14 eV by which such a contact's cells usually scatter", "chemical_potentials_against_the_elements_eV": {"C": 0.0, "W": -0.5, "B": -0.25}, "cells": [{"contact_face": "(0001)", "contact_strains_percent": [0.4, -3.4], "area_angstrom2": 76.1, "formula": "C240H24B100W40", "electron_barrier_eV": 4.92, "hole_barrier_eV": 0.38, "interface_energy_J_per_m2": 1.8, "rough_electron_barriers_at_the_semiconductors_upper_and_lower_faces_from_the_field_in_its_middle_eV": [5.01, 4.83], "k_mesh": [6, 2, 1], "largest_force_eV_per_angstrom": 0.391, "relaxation_settled": false, "thickest_mixed_layer_angstrom": 0.0, "contact_atoms": 140, "contact_atoms_over_3.6_angstrom_from_the_semiconductors": 140, "structure_from_the_learned_potential": {"lattice_angstrom": [[-5.035, 0.0, 0.0], [-5.035, -15.106, 0.0], [1.295, -1.121, 38.798]], "species": ["B", "B", "B", "B", "B", "W", "W", "W", "W", "W", "B", "B", "B", "B", "B", "B", "B", "B", "B", "B", "H", "H", "H", "H", "H", "H", "C", "C", "C", "C", "C", "C", "C", "C", "C", "C", "C", "C", "C", "C", "C", "C", "C", "C", "C", "C", "C", "C", "C", "C", "C", "C", "C", "C", "C", "C", "C", "C", "C", "C", "C", "C", "C", "C", "C", "C", "C", "C", "C", "C", "C", "C", "C", "C", "C", "C", "C", "C", "C", "C", "C", "C", "C", "C", "C", "C", "C", "C", "C", "C", "C", "C", "C", "C", "C", "C", "C", "C", "C", "C", "C", "C", "C", "C", "C", "C", "C", "C", "C", "C", "C", "C", "C", "C", "C", "C", "C", "C", "C", "C", "C", "C", "C", "C", "C", "C", "C", "C", "C", "C", "C", "C", "C", "C", "C", "C", "C", "C", "C", "C", "C", "C", "C", "C", "C", "C", "H", "H", "H", "H", "H", "H", "B", "B", "B", "B", "B", "B", "B", "B", "B", "B", "W", "W", "W", "W", "W", "B", "B", "B", "B", "B", "B", "B", "B", "B", "B", "W", "W", "W", "W", "W", "B", "B", "B", "B", "B", "B", "B", "B", "B", "B", "W", "W", "W", "W", "W", "B", "B", "B", "B", "B", "B", "B", "B", "B", "B", "W", "W", "W", "W", "W", "B", "B", "B", "B", "B", "B", "B", "B", "B", "B", "H", "H", "H", "H", "H", "H", "C", "C", "C", "C", "C", "C", "C", "C", "C", "C", "C", "C", "C", "C", "C", "C", "C", "C", "C", "C", "C", "C", "C", "C", "C", "C", "C", "C", "C", "C", "C", "C", "C", "C", "C", "C", "C", "C", "C", "C", "C", "C", "C", "C", "C", "C", "C", "C", "C", "C", "C", "C", "C", "C", "C", "C", "C", "C", "C", "C", "C", "C", "C", "C", "C", "C", "C", "C", "C", "C", "C", "C", "C", "C", "C", "C", "C", "C", "C", "C", "C", "C", "C", "C", "C", "C", "C", "C", "C", "C", "C", "C", "C", "C", "C", "C", "C", "C", "C", "C", "C", "C", "C", "C", "C", "C", "C", "C", "C", "C", "C", "C", "C", "C", "C", "C", "C", "C", "C", "C", "H", "H", "H", "H", "H", "H", "B", "B", "B", "B", "B", "B", "B", "B", "B", "B", "W", "W", "W", "W", "W", "B", "B", "B", "B", "B", "B", "B", "B", "B", "B", "W", "W", "W", "W", "W", "B", "B", "B", "B", "B", "B", "B", "B", "B", "B", "W", "W", "W", "W", "W", "B", "B", "B", "B", "B"], "cartesian_positions_angstrom": [[-3.469, -6.953, -15.999], [-3.469, -0.91, -15.999], [-0.951, -2.421, -15.998], [-3.469, -3.931, -15.999], [-5.987, -5.442, -15.999], [-5.169, -6.951, -14.399], [-5.169, -0.909, -14.399], [-5.169, -3.93, -14.399], [-2.652, -2.42, -14.398], [-2.652, -5.441, -14.399], [-6.842, -6.95, -12.79], [-1.807, -0.907, -12.79], [-4.325, -2.418, -12.785], [-1.807, -3.929, -12.789], [-4.325, -5.439, -12.788], [-3.499, -6.95, -12.784], [-3.499, -0.906, -12.783], [-0.981, -2.418, -12.78], [-3.499, -3.928, -12.782], [-6.017, -5.438, -12.782], [-6.319, -6.293, -9.826], [-6.32, -3.771, -9.827], [-3.76, -6.293, -9.827], [-3.74, -1.261, -9.831], [-3.747, -3.78, -9.829], [-1.281, -1.263, -9.82], [-3.329, -6.292, -8.825], [-3.323, -1.259, -8.824], [-6.744, -3.772, -8.825], [-3.326, -3.776, -8.825], [-6.749, -6.29, -8.825], [-1.702, -1.261, -8.818], [-3.677, -2.511, -8.012], [-3.686, -5.031, -8.014], [-1.351, -2.513, -8.011], [-3.681, -0.006, -8.015], [-3.679, -7.55, -8.012], [-6.39, -5.03, -8.013], [-2.517, -0.001, -7.024], [-2.513, -2.516, -7.023], [-2.521, -5.036, -7.022], [-5.037, -5.029, -7.205], [-5.03, -2.513, -7.202], [-2.52, -7.552, -7.022], [-2.513, -1.259, -6.175], [-5.038, -6.291, -6.281], [-2.521, -3.77, -6.169], [-2.521, -6.296, -6.172], [-5.037, -3.777, -6.274], [-5.03, -1.258, -6.273], [-6.28, -6.291, -5.338], [-3.796, -6.292, -5.337], [-6.285, -3.772, -5.335], [-3.791, -3.774, -5.333], [-1.24, -1.259, -5.335], [-3.785, -1.258, -5.335], [-3.793, -5.035, -4.446], [-6.277, -5.032, -4.447], [-6.279, -7.548, -4.449], [-1.243, -0.0, -4.447], [-1.243, -2.516, -4.446], [-3.792, -2.516, -4.448], [-5.036, -5.036, -3.561], [-5.036, -2.518, -3.561], [-2.518, -5.036, -3.561], [-2.518, -2.518, -3.561], [-2.518, 0.0, -3.561], [0.0, 0.0, -3.561], [-5.036, -3.777, -2.67], [-5.036, -1.259, -2.67], [-2.518, -3.777, -2.67], [-2.518, -1.259, -2.67], [-5.036, -6.294, -2.67], [-2.518, -6.294, -2.67], [-3.777, -6.294, -1.78], [-3.777, -3.777, -1.78], [-6.294, -6.294, -1.78], [-6.294, -3.777, -1.78], [-1.259, -1.259, -1.78], [-3.777, -1.259, -1.78], [-3.777, -5.036, -0.89], [-3.777, -2.518, -0.89], [-6.294, -5.036, -0.89], [-1.259, -2.518, -0.89], [-1.259, 0.0, -0.89], [-3.777, 0.0, -0.89], [-2.518, -7.553, 0.0], [-2.518, -5.036, 0.0], [-5.036, -7.553, 0.0], [-5.036, -5.036, 0.0], [-5.036, -2.518, 0.0], [-2.518, -2.518, 0.0], [-2.518, -6.294, 0.89], [-2.518, -3.777, 0.89], [-5.036, -6.294, 0.89], [-5.036, -3.777, 0.89], [-5.036, -1.259, 0.89], [-2.518, -1.259, 0.89], [-3.777, -1.259, 1.78], [-6.294, -6.294, 1.78], [-1.259, -1.259, 1.78], [-3.777, -6.294, 1.78], [-3.777, -3.777, 1.78], [-1.259, -3.777, 1.78], [-6.294, -7.553, 2.67], [-6.294, -5.036, 2.67], [-3.777, -7.553, 2.67], [-3.777, -5.036, 2.67], [-3.777, -2.518, 2.67], [-1.259, -2.518, 2.67], [-2.518, -2.518, 3.561], [-5.036, -7.553, 3.561], [-5.036, -2.518, 3.561], [-2.518, -7.553, 3.561], [-2.518, -5.036, 3.561], [-5.036, -5.036, 3.561], [-5.047, -3.777, 4.446], [-2.512, -3.777, 4.445], [-2.508, -1.26, 4.449], [-5.042, -6.295, 4.449], [-2.508, -6.294, 4.449], [-5.048, -1.261, 4.449], [-3.775, -6.295, 5.295], [-3.78, -3.779, 5.291], [-1.26, -1.256, 5.387], [-6.298, -3.773, 5.385], [-3.778, -1.259, 5.282], [-6.293, -6.295, 5.382], [-3.778, -5.034, 6.14], [-1.258, 0.002, 6.314], [-3.781, -2.522, 6.136], [-1.264, -2.512, 6.315], [-6.293, -7.559, 6.319], [-6.295, -5.03, 6.318], [-2.61, 0.001, 7.128], [-2.619, -5.032, 7.128], [-4.937, -5.034, 7.13], [-4.946, -2.519, 7.125], [0.092, 0.001, 7.127], [-2.619, -2.517, 7.125], [-2.975, -6.292, 7.938], [-4.588, -3.775, 7.943], [-4.59, -6.294, 7.943], [-2.97, -1.257, 7.939], [0.449, -1.261, 7.934], [-2.973, -3.776, 7.945], [-2.541, -6.291, 8.938], [-2.55, -1.247, 8.941], [-5.025, -6.292, 8.943], [-5.009, -1.248, 8.936], [-5.013, -3.774, 8.946], [-2.547, -3.773, 8.948], [-2.204, -5.052, 11.904], [-5.547, -5.052, 11.908], [-4.722, -0.52, 11.908], [-2.204, -2.031, 11.907], [-4.722, -6.564, 11.908], [-4.722, -3.541, 11.907], [-3.029, -0.52, 11.914], [-3.029, -3.541, 11.913], [-5.547, -2.031, 11.912], [-3.029, -6.563, 11.913], [-3.87, -5.05, 13.521], [-1.352, -0.518, 13.522], [-3.87, -2.029, 13.522], [-6.388, -6.561, 13.522], [-1.352, -3.54, 13.522], [-2.172, -5.052, 15.119], [-4.689, -0.52, 15.119], [-4.689, -6.563, 15.119], [-2.172, -2.031, 15.119], [-4.689, -3.542, 15.119], [-6.388, -6.564, 15.764], [-1.352, -0.522, 15.764], [-3.87, -2.033, 15.764], [-1.353, -3.543, 15.764], [-3.87, -5.054, 15.764], [-2.175, -5.052, 17.335], [-4.692, -6.563, 17.335], [-4.692, -0.52, 17.335], [-2.175, -2.031, 17.335], [-4.692, -3.542, 17.335], [-6.362, -6.561, 18.96], [-1.326, -0.519, 18.96], [-3.844, -2.03, 18.96], [-1.326, -3.54, 18.96], [-3.844, -5.051, 18.96], [-3.015, -6.562, 18.961], [-3.015, -0.519, 18.961], [-5.532, -2.03, 18.961], [-3.015, -3.54, 18.961], [-5.533, -5.051, 18.961], [-2.175, -5.051, 20.585], [-4.693, -6.561, 20.585], [-4.693, -0.519, 20.585], [-2.175, -2.03, 20.585], [-4.693, -3.54, 20.585], [-6.39, -6.562, 22.156], [-1.355, -0.52, 22.156], [-3.872, -2.03, 22.156], [-1.355, -3.541, 22.156], [-3.872, -5.052, 22.156], [-5.987, -14.506, -15.999], [-5.987, -8.463, -15.999], [-3.469, -9.974, -15.999], [-5.987, -11.485, -15.999], [-8.504, -12.995, -15.999], [-7.687, -14.504, -14.399], [-7.687, -8.462, -14.399], [-7.687, -11.483, -14.399], [-5.169, -9.973, -14.398], [-5.169, -12.994, -14.399], [-9.36, -14.503, -12.79], [-4.325, -8.46, -12.79], [-6.842, -9.971, -12.788], [-4.325, -11.482, -12.789], [-6.842, -12.992, -12.789], [-6.017, -14.503, -12.783], [-6.017, -8.46, -12.783], [-3.499, -9.971, -12.782], [-6.017, -11.481, -12.782], [-8.535, -12.991, -12.783], [-8.787, -13.846, -9.83], [-8.791, -11.331, -9.829], [-6.32, -13.851, -9.827], [-6.319, -8.813, -9.824], [-6.312, -11.332, -9.825], [-3.762, -8.813, -9.825], [-6.744, -13.85, -8.826], [-6.753, -8.812, -8.824], [-8.358, -11.331, -8.828], [-6.742, -11.336, -8.824], [-8.361, -13.851, -8.828], [-3.33, -8.813, -8.823], [-6.397, -10.074, -8.015], [-6.385, -12.595, -8.012], [-3.678, -10.076, -8.012], [-6.398, -7.55, -8.015], [-6.389, -15.111, -8.011], [-8.716, -12.593, -8.017], [-5.04, -7.551, -7.207], [-5.038, -10.073, -7.207], [-5.031, -12.596, -7.206], [-7.553, -12.589, -7.024], [-7.554, -10.073, -7.022], [-5.034, -15.112, -7.202], [-5.039, -8.812, -6.272], [-7.55, -13.855, -6.17], [-5.035, -11.333, -6.282], [-5.03, -13.848, -6.275], [-7.552, -11.329, -6.172], [-7.556, -8.813, -6.172], [-8.819, -13.85, -5.334], [-6.278, -13.852, -5.336], [-8.829, -11.332, -5.338], [-6.277, -11.332, -5.336], [-3.795, -8.813, -5.334], [-6.281, -8.81, -5.333], [-6.277, -12.592, -4.448], [-8.829, -12.588, -4.447], [-8.827, -15.106, -4.447], [-3.792, -7.551, -4.449], [-3.792, -10.074, -4.449], [-6.279, -10.073, -4.45], [-7.553, -12.589, -3.561], [-7.553, -10.071, -3.561], [-5.035, -12.589, -3.561], [-5.035, -10.071, -3.561], [-5.035, -7.553, -3.561], [-2.518, -7.553, -3.561], [-7.553, -11.33, -2.67], [-7.553, -8.812, -2.67], [-5.035, -11.33, -2.67], [-5.035, -8.812, -2.67], [-7.553, -13.848, -2.67], [-5.035, -13.848, -2.67], [-6.294, -13.848, -1.78], [-6.294, -11.33, -1.78], [-8.812, -13.848, -1.78], [-8.812, -11.33, -1.78], [-3.777, -8.812, -1.78], [-6.294, -8.812, -1.78], [-6.294, -12.589, -0.89], [-6.294, -10.071, -0.89], [-8.812, -12.589, -0.89], [-3.777, -10.071, -0.89], [-3.777, -7.553, -0.89], [-6.294, -7.553, -0.89], [-5.035, -15.106, 0.0], [-5.035, -12.589, 0.0], [-7.553, -15.106, 0.0], [-7.553, -12.589, 0.0], [-7.553, -10.071, 0.0], [-5.035, -10.071, 0.0], [-5.035, -13.848, 0.89], [-5.035, -11.33, 0.89], [-7.553, -13.848, 0.89], [-7.553, -11.33, 0.89], [-7.553, -8.812, 0.89], [-5.035, -8.812, 0.89], [-6.294, -8.812, 1.78], [-8.812, -13.848, 1.78], [-3.777, -8.812, 1.78], [-6.294, -13.848, 1.78], [-6.294, -11.33, 1.78], [-3.777, -11.33, 1.78], [-8.812, -15.106, 2.67], [-8.812, -12.589, 2.67], [-6.294, -15.106, 2.67], [-6.294, -12.589, 2.67], [-6.294, -10.071, 2.67], [-3.777, -10.071, 2.67], [-5.035, -10.071, 3.561], [-7.553, -15.106, 3.561], [-7.553, -10.071, 3.561], [-5.035, -15.106, 3.561], [-5.035, -12.589, 3.561], [-7.553, -12.589, 3.561], [-7.544, -11.329, 4.449], [-5.046, -11.328, 4.449], [-5.044, -8.812, 4.446], [-7.548, -13.847, 4.454], [-5.042, -13.848, 4.453], [-7.544, -8.812, 4.445], [-6.295, -13.847, 5.391], [-6.295, -11.333, 5.386], [-3.776, -8.81, 5.292], [-8.813, -11.33, 5.284], [-6.295, -8.816, 5.385], [-8.813, -13.848, 5.299], [-6.296, -12.59, 6.315], [-3.778, -7.554, 6.142], [-6.296, -10.077, 6.315], [-3.779, -10.066, 6.137], [-8.811, -15.112, 6.14], [-8.814, -12.584, 6.141], [-4.936, -7.556, 7.133], [-4.945, -12.588, 7.128], [-7.647, -12.589, 7.128], [-7.652, -10.069, 7.124], [-2.618, -7.552, 7.128], [-4.943, -10.071, 7.127], [-4.588, -13.846, 7.937], [-8.004, -11.328, 7.936], [-8.005, -13.847, 7.938], [-4.59, -8.814, 7.949], [-2.974, -8.81, 7.942], [-4.585, -11.33, 7.939], [-5.018, -13.844, 8.937], [-5.016, -8.815, 8.952], [-7.578, -13.846, 8.94], [-7.586, -8.811, 8.946], [-7.586, -11.338, 8.939], [-5.009, -11.34, 8.94], [-4.722, -12.605, 11.906], [-8.065, -12.606, 11.911], [-7.239, -8.073, 11.906], [-4.722, -9.585, 11.908], [-7.239, -14.117, 11.907], [-7.239, -11.094, 11.907], [-5.547, -8.074, 11.912], [-5.547, -11.094, 11.912], [-8.065, -9.584, 11.913], [-5.547, -14.117, 11.912], [-6.388, -12.604, 13.522], [-3.87, -8.072, 13.522], [-6.388, -9.582, 13.522], [-8.905, -14.114, 13.522], [-3.87, -11.093, 13.522], [-4.69, -12.606, 15.119], [-7.207, -8.073, 15.119], [-7.207, -14.116, 15.119], [-4.689, -9.584, 15.119], [-7.207, -11.095, 15.119], [-8.906, -14.118, 15.764], [-3.87, -8.075, 15.764], [-6.388, -9.586, 15.764], [-3.87, -11.096, 15.764], [-6.388, -12.607, 15.764], [-4.692, -12.605, 17.335], [-7.21, -14.116, 17.335], [-7.21, -8.073, 17.335], [-4.692, -9.584, 17.335], [-7.21, -11.095, 17.335], [-8.879, -14.115, 18.96], [-3.844, -8.072, 18.96], [-6.362, -9.582, 18.96], [-3.844, -11.093, 18.96], [-6.362, -12.604, 18.96], [-5.532, -14.115, 18.961], [-5.532, -8.072, 18.961], [-8.05, -9.583, 18.961], [-5.532, -11.094, 18.961], [-8.05, -12.604, 18.961], [-4.693, -12.604, 20.585], [-7.211, -14.115, 20.585], [-7.211, -8.072, 20.585], [-4.693, -9.583, 20.585], [-7.211, -11.093, 20.585], [-8.908, -14.116, 22.156], [-3.872, -8.073, 22.156], [-6.39, -9.584, 22.156], [-3.872, -11.094, 22.156], [-6.39, -12.605, 22.156]]}, "structure_relaxed_in_r2scan": {"lattice_angstrom": [[-5.035, 0.0, 0.0], [-5.035, -15.106, 0.0], [1.316, -1.123, 38.817]], "species": ["B", "B", "B", "B", "B", "W", "W", "W", "W", "W", "B", "B", "B", "B", "B", "B", "B", "B", "B", "B", "H", "H", "H", "H", "H", "H", "C", "C", "C", "C", "C", "C", "C", "C", "C", "C", "C", "C", "C", "C", "C", "C", "C", "C", "C", "C", "C", "C", "C", "C", "C", "C", "C", "C", "C", "C", "C", "C", "C", "C", "C", "C", "C", "C", "C", "C", "C", "C", "C", "C", "C", "C", "C", "C", "C", "C", "C", "C", "C", "C", "C", "C", "C", "C", "C", "C", "C", "C", "C", "C", "C", "C", "C", "C", "C", "C", "C", "C", "C", "C", "C", "C", "C", "C", "C", "C", "C", "C", "C", "C", "C", "C", "C", "C", "C", "C", "C", "C", "C", "C", "C", "C", "C", "C", "C", "C", "C", "C", "C", "C", "C", "C", "C", "C", "C", "C", "C", "C", "C", "C", "C", "C", "C", "C", "C", "C", "H", "H", "H", "H", "H", "H", "B", "B", "B", "B", "B", "B", "B", "B", "B", "B", "W", "W", "W", "W", "W", "B", "B", "B", "B", "B", "B", "B", "B", "B", "B", "W", "W", "W", "W", "W", "B", "B", "B", "B", "B", "B", "B", "B", "B", "B", "W", "W", "W", "W", "W", "B", "B", "B", "B", "B", "B", "B", "B", "B", "B", "W", "W", "W", "W", "W", "B", "B", "B", "B", "B", "B", "B", "B", "B", "B", "H", "H", "H", "H", "H", "H", "C", "C", "C", "C", "C", "C", "C", "C", "C", "C", "C", "C", "C", "C", "C", "C", "C", "C", "C", "C", "C", "C", "C", "C", "C", "C", "C", "C", "C", "C", "C", "C", "C", "C", "C", "C", "C", "C", "C", "C", "C", "C", "C", "C", "C", "C", "C", "C", "C", "C", "C", "C", "C", "C", "C", "C", "C", "C", "C", "C", "C", "C", "C", "C", "C", "C", "C", "C", "C", "C", "C", "C", "C", "C", "C", "C", "C", "C", "C", "C", "C", "C", "C", "C", "C", "C", "C", "C", "C", "C", "C", "C", "C", "C", "C", "C", "C", "C", "C", "C", "C", "C", "C", "C", "C", "C", "C", "C", "C", "C", "C", "C", "C", "C", "C", "C", "C", "C", "C", "C", "H", "H", "H", "H", "H", "H", "B", "B", "B", "B", "B", "B", "B", "B", "B", "B", "W", "W", "W", "W", "W", "B", "B", "B", "B", "B", "B", "B", "B", "B", "B", "W", "W", "W", "W", "W", "B", "B", "B", "B", "B", "B", "B", "B", "B", "B", "W", "W", "W", "W", "W", "B", "B", "B", "B", "B"], "cartesian_positions_angstrom": [[-3.496, -6.95, -16.018], [-3.496, -0.907, -16.018], [-0.978, -2.418, -16.018], [-3.496, -3.928, -16.018], [-6.013, -5.439, -16.018], [-5.192, -6.95, -14.425], [-5.192, -0.908, -14.425], [-5.192, -3.929, -14.425], [-2.675, -2.418, -14.425], [-2.675, -5.44, -14.425], [-6.874, -6.95, -12.784], [-1.839, -0.907, -12.784], [-4.357, -2.418, -12.783], [-1.839, -3.928, -12.784], [-4.357, -5.439, -12.783], [-3.528, -6.95, -12.806], [-3.528, -0.907, -12.806], [-1.01, -2.417, -12.805], [-3.528, -3.928, -12.806], [-6.045, -5.438, -12.805], [-6.317, -6.298, -9.836], [-6.32, -3.778, -9.828], [-3.75, -6.296, -9.846], [-3.758, -1.259, -9.847], [-3.755, -3.783, -9.838], [-1.29, -1.262, -9.833], [-3.325, -6.297, -8.841], [-3.334, -1.26, -8.841], [-6.745, -3.776, -8.822], [-3.33, -3.78, -8.833], [-6.74, -6.298, -8.83], [-1.712, -1.261, -8.826], [-3.68, -2.518, -8.025], [-3.684, -5.042, -8.026], [-1.346, -2.517, -8.015], [-3.686, -0.004, -8.024], [-3.681, -7.555, -8.028], [-6.384, -5.039, -8.022], [-2.522, 0.002, -7.027], [-2.517, -2.522, -7.027], [-2.518, -5.036, -7.03], [-5.032, -5.037, -7.217], [-5.028, -2.521, -7.214], [-2.516, -7.554, -7.033], [-2.515, -1.26, -6.179], [-5.03, -6.297, -6.292], [-2.518, -3.78, -6.175], [-2.513, -6.296, -6.178], [-5.034, -3.78, -6.288], [-5.036, -1.261, -6.288], [-6.274, -6.293, -5.343], [-3.787, -6.296, -5.343], [-6.279, -3.778, -5.341], [-3.791, -3.778, -5.339], [-1.244, -1.259, -5.339], [-3.788, -1.259, -5.343], [-3.791, -5.038, -4.452], [-6.28, -5.036, -4.451], [-6.281, -7.55, -4.451], [-1.246, 0.001, -4.451], [-1.246, -2.519, -4.451], [-3.789, -2.517, -4.451], [-5.036, -5.036, -3.561], [-5.036, -2.518, -3.561], [-2.518, -5.036, -3.561], [-2.518, -2.518, -3.561], [-2.518, 0.0, -3.561], [0.0, 0.0, -3.561], [-5.036, -3.777, -2.67], [-5.036, -1.259, -2.67], [-2.518, -3.777, -2.67], [-2.518, -1.259, -2.67], [-5.036, -6.294, -2.67], [-2.518, -6.294, -2.67], [-3.777, -6.294, -1.78], [-3.777, -3.777, -1.78], [-6.294, -6.294, -1.78], [-6.294, -3.777, -1.78], [-1.259, -1.259, -1.78], [-3.777, -1.259, -1.78], [-3.777, -5.036, -0.89], [-3.777, -2.518, -0.89], [-6.294, -5.036, -0.89], [-1.259, -2.518, -0.89], [-1.259, 0.0, -0.89], [-3.777, 0.0, -0.89], [-2.518, -7.553, 0.0], [-2.518, -5.036, 0.0], [-5.036, -7.553, 0.0], [-5.036, -5.036, 0.0], [-5.036, -2.518, 0.0], [-2.518, -2.518, 0.0], [-2.518, -6.294, 0.89], [-2.518, -3.777, 0.89], [-5.036, -6.294, 0.89], [-5.036, -3.777, 0.89], [-5.036, -1.259, 0.89], [-2.518, -1.259, 0.89], [-3.777, -1.259, 1.78], [-6.294, -6.294, 1.78], [-1.259, -1.259, 1.78], [-3.777, -6.294, 1.78], [-3.777, -3.777, 1.78], [-1.259, -3.777, 1.78], [-6.294, -7.553, 2.67], [-6.294, -5.036, 2.67], [-3.777, -7.553, 2.67], [-3.777, -5.036, 2.67], [-3.777, -2.518, 2.67], [-1.259, -2.518, 2.67], [-2.518, -2.518, 3.561], [-5.036, -7.553, 3.561], [-5.036, -2.518, 3.561], [-2.518, -7.553, 3.561], [-2.518, -5.036, 3.561], [-5.036, -5.036, 3.561], [-5.049, -3.777, 4.451], [-2.511, -3.777, 4.45], [-2.509, -1.259, 4.453], [-5.038, -6.294, 4.448], [-2.508, -6.294, 4.449], [-5.05, -1.258, 4.453], [-3.774, -6.294, 5.293], [-3.78, -3.775, 5.29], [-1.261, -1.259, 5.401], [-6.298, -3.778, 5.395], [-3.779, -1.26, 5.292], [-6.29, -6.292, 5.386], [-3.773, -5.034, 6.141], [-1.26, 0.006, 6.32], [-3.778, -2.517, 6.143], [-1.262, -2.521, 6.326], [-6.294, -7.546, 6.318], [-6.292, -5.039, 6.32], [-2.609, -0.001, 7.129], [-2.605, -5.038, 7.132], [-4.943, -5.04, 7.129], [-4.946, -2.514, 7.133], [0.089, 0.001, 7.13], [-2.611, -2.517, 7.136], [-2.958, -6.294, 7.949], [-4.585, -3.777, 7.933], [-4.581, -6.295, 7.944], [-2.964, -1.256, 7.946], [0.45, -1.255, 7.943], [-2.963, -3.78, 7.943], [-2.535, -6.295, 8.955], [-2.54, -1.259, 8.952], [-5.003, -6.294, 8.95], [-5.008, -1.256, 8.949], [-5.008, -3.775, 8.94], [-2.538, -3.778, 8.948], [-2.212, -5.051, 11.916], [-5.559, -5.052, 11.894], [-4.73, -0.519, 11.916], [-2.212, -2.03, 11.916], [-4.73, -6.562, 11.917], [-4.73, -3.541, 11.917], [-3.041, -0.519, 11.895], [-3.041, -3.541, 11.895], [-5.559, -2.03, 11.894], [-3.041, -6.562, 11.895], [-3.877, -5.052, 13.536], [-1.359, -0.52, 13.536], [-3.877, -2.031, 13.536], [-6.394, -6.563, 13.536], [-1.359, -3.542, 13.536], [-2.18, -5.052, 15.129], [-4.698, -0.52, 15.129], [-4.698, -6.562, 15.129], [-2.18, -2.03, 15.129], [-4.698, -3.541, 15.129], [-6.392, -6.562, 15.728], [-1.356, -0.519, 15.728], [-3.874, -2.03, 15.728], [-1.356, -3.54, 15.728], [-3.874, -5.051, 15.728], [-2.184, -5.051, 17.344], [-4.702, -6.562, 17.344], [-4.702, -0.52, 17.344], [-2.184, -2.03, 17.344], [-4.702, -3.541, 17.344], [-6.37, -6.56, 18.964], [-1.335, -0.518, 18.964], [-3.852, -2.028, 18.964], [-1.335, -3.539, 18.964], [-3.852, -5.05, 18.964], [-3.023, -6.564, 18.964], [-3.023, -0.522, 18.964], [-5.541, -2.032, 18.964], [-3.023, -3.543, 18.964], [-5.541, -5.054, 18.964], [-2.184, -5.052, 20.584], [-4.701, -6.562, 20.584], [-4.701, -0.52, 20.584], [-2.184, -2.03, 20.584], [-4.701, -3.541, 20.584], [-6.392, -6.562, 22.2], [-1.356, -0.519, 22.2], [-3.874, -2.03, 22.2], [-1.356, -3.54, 22.2], [-3.874, -5.051, 22.2], [-6.013, -14.503, -16.018], [-6.013, -8.46, -16.018], [-3.496, -9.971, -16.018], [-6.013, -11.481, -16.018], [-8.531, -12.992, -16.018], [-7.71, -14.503, -14.425], [-7.71, -8.461, -14.425], [-7.71, -11.482, -14.425], [-5.192, -9.971, -14.425], [-5.192, -12.993, -14.425], [-9.392, -14.503, -12.783], [-4.356, -8.46, -12.783], [-6.874, -9.971, -12.784], [-4.356, -11.481, -12.784], [-6.874, -12.992, -12.784], [-6.045, -14.503, -12.806], [-6.045, -8.46, -12.806], [-3.528, -9.971, -12.805], [-6.045, -11.481, -12.806], [-8.563, -12.992, -12.805], [-8.799, -13.845, -9.84], [-8.795, -11.33, -9.849], [-6.329, -13.848, -9.826], [-6.321, -8.812, -9.834], [-6.326, -11.33, -9.833], [-3.754, -8.815, -9.845], [-6.753, -13.849, -8.821], [-6.745, -8.812, -8.828], [-8.37, -11.327, -8.843], [-6.75, -11.331, -8.828], [-8.374, -13.849, -8.834], [-3.331, -8.815, -8.84], [-6.385, -10.072, -8.022], [-6.389, -12.588, -8.017], [-3.687, -10.071, -8.025], [-6.379, -7.556, -8.02], [-6.388, -15.109, -8.016], [-8.724, -12.584, -8.031], [-5.028, -7.559, -7.215], [-5.035, -10.07, -7.215], [-5.035, -12.59, -7.218], [-7.562, -12.589, -7.03], [-7.555, -10.072, -7.032], [-5.035, -15.107, -7.214], [-5.033, -8.814, -6.284], [-7.558, -13.846, -6.175], [-5.038, -11.332, -6.291], [-5.04, -13.847, -6.289], [-7.554, -11.33, -6.178], [-7.549, -8.812, -6.18], [-8.832, -13.846, -5.34], [-6.284, -13.848, -5.342], [-8.829, -11.33, -5.344], [-6.281, -11.331, -5.341], [-3.785, -8.812, -5.34], [-6.28, -8.812, -5.337], [-6.28, -12.59, -4.452], [-8.826, -12.587, -4.452], [-8.825, -15.107, -4.452], [-3.789, -7.552, -4.45], [-3.79, -10.073, -4.451], [-6.281, -10.073, -4.45], [-7.553, -12.589, -3.561], [-7.553, -10.071, -3.561], [-5.035, -12.589, -3.561], [-5.035, -10.071, -3.561], [-5.035, -7.553, -3.561], [-2.518, -7.553, -3.561], [-7.553, -11.33, -2.67], [-7.553, -8.812, -2.67], [-5.035, -11.33, -2.67], [-5.035, -8.812, -2.67], [-7.553, -13.848, -2.67], [-5.035, -13.848, -2.67], [-6.294, -13.848, -1.78], [-6.294, -11.33, -1.78], [-8.812, -13.848, -1.78], [-8.812, -11.33, -1.78], [-3.777, -8.812, -1.78], [-6.294, -8.812, -1.78], [-6.294, -12.589, -0.89], [-6.294, -10.071, -0.89], [-8.812, -12.589, -0.89], [-3.777, -10.071, -0.89], [-3.777, -7.553, -0.89], [-6.294, -7.553, -0.89], [-5.035, -15.106, 0.0], [-5.035, -12.589, 0.0], [-7.553, -15.106, 0.0], [-7.553, -12.589, 0.0], [-7.553, -10.071, 0.0], [-5.035, -10.071, 0.0], [-5.035, -13.848, 0.89], [-5.035, -11.33, 0.89], [-7.553, -13.848, 0.89], [-7.553, -11.33, 0.89], [-7.553, -8.812, 0.89], [-5.035, -8.812, 0.89], [-6.294, -8.812, 1.78], [-8.812, -13.848, 1.78], [-3.777, -8.812, 1.78], [-6.294, -13.848, 1.78], [-6.294, -11.33, 1.78], [-3.777, -11.33, 1.78], [-8.812, -15.106, 2.67], [-8.812, -12.589, 2.67], [-6.294, -15.106, 2.67], [-6.294, -12.589, 2.67], [-6.294, -10.071, 2.67], [-3.777, -10.071, 2.67], [-5.035, -10.071, 3.561], [-7.553, -15.106, 3.561], [-7.553, -10.071, 3.561], [-5.035, -15.106, 3.561], [-5.035, -12.589, 3.561], [-7.553, -12.589, 3.561], [-7.545, -11.33, 4.453], [-5.049, -11.33, 4.453], [-5.046, -8.812, 4.451], [-7.549, -13.848, 4.451], [-5.044, -13.848, 4.451], [-7.541, -8.812, 4.45], [-6.297, -13.845, 5.388], [-6.298, -11.33, 5.399], [-3.776, -8.813, 5.289], [-8.815, -11.328, 5.293], [-6.294, -8.812, 5.397], [-8.815, -13.848, 5.293], [-6.298, -12.592, 6.322], [-3.772, -7.554, 6.141], [-6.296, -10.07, 6.326], [-3.779, -10.07, 6.143], [-8.814, -15.107, 6.141], [-8.814, -12.589, 6.141], [-4.944, -7.547, 7.126], [-4.948, -12.592, 7.129], [-7.647, -12.586, 7.132], [-7.647, -10.07, 7.135], [-2.604, -7.551, 7.133], [-4.946, -10.074, 7.135], [-4.588, -13.849, 7.943], [-7.999, -11.329, 7.948], [-8.001, -13.848, 7.94], [-4.584, -8.808, 7.933], [-2.962, -8.809, 7.944], [-4.585, -11.335, 7.94], [-5.011, -13.848, 8.95], [-5.008, -8.812, 8.939], [-7.579, -13.847, 8.946], [-7.573, -8.81, 8.95], [-7.575, -11.327, 8.954], [-5.008, -11.333, 8.947], [-4.73, -12.605, 11.916], [-8.076, -12.605, 11.894], [-7.247, -8.072, 11.916], [-4.73, -9.584, 11.916], [-7.247, -14.115, 11.917], [-7.247, -11.094, 11.917], [-5.559, -8.073, 11.894], [-5.559, -11.094, 11.894], [-8.076, -9.584, 11.895], [-5.559, -14.115, 11.894], [-6.394, -12.605, 13.536], [-3.877, -8.074, 13.536], [-6.394, -9.584, 13.536], [-8.912, -14.116, 13.536], [-3.877, -11.095, 13.536], [-4.698, -12.605, 15.129], [-7.215, -8.073, 15.129], [-7.215, -14.115, 15.129], [-4.698, -9.584, 15.129], [-7.215, -11.094, 15.129], [-8.909, -14.115, 15.728], [-3.874, -8.072, 15.728], [-6.392, -9.583, 15.728], [-3.874, -11.094, 15.728], [-6.392, -12.604, 15.728], [-4.702, -12.605, 17.344], [-7.219, -14.115, 17.344], [-7.219, -8.073, 17.344], [-4.702, -9.583, 17.344], [-7.219, -11.094, 17.344], [-8.888, -14.113, 18.964], [-3.852, -8.071, 18.964], [-6.37, -9.582, 18.964], [-3.852, -11.092, 18.964], [-6.37, -12.603, 18.964], [-5.541, -14.117, 18.964], [-5.541, -8.075, 18.964], [-8.059, -9.586, 18.964], [-5.541, -11.096, 18.964], [-8.059, -12.607, 18.964], [-4.701, -12.605, 20.584], [-7.219, -14.115, 20.584], [-7.219, -8.073, 20.584], [-4.701, -9.583, 20.584], [-7.219, -11.094, 20.584], [-8.909, -14.115, 22.2], [-3.874, -8.072, 22.2], [-6.392, -9.583, 22.2], [-3.874, -11.094, 22.2], [-6.392, -12.604, 22.2]]}}, {"contact_face": "(0001)", "contact_strains_percent": [-3.4, -4.4], "area_angstrom2": 50.7, "formula": "C160H16B70W28", "electron_barrier_eV": 4.92, "hole_barrier_eV": 0.38, "interface_energy_J_per_m2": 1.69, "rough_electron_barriers_at_the_semiconductors_upper_and_lower_faces_from_the_field_in_its_middle_eV": [4.82, 5.01], "k_mesh": [6, 4, 1], "largest_force_eV_per_angstrom": 0.298, "relaxation_settled": true, "thickest_mixed_layer_angstrom": 0.0, "contact_atoms": 98, "contact_atoms_over_3.6_angstrom_from_the_semiconductors": 98, "structure_from_the_learned_potential": {"lattice_angstrom": [[-5.035, 0.0, 0.0], [-2.518, -10.071, 0.0], [2.501, 1.809, 38.613]], "species": ["B", "B", "B", "B", "B", "B", "B", "W", "W", "W", "W", "W", "W", "W", "B", "B", "B", "B", "B", "B", "B", "B", "B", "B", "B", "B", "B", "B", "H", "H", "H", "H", "H", "H", "H", "H", "C", "C", "C", "C", "C", "C", "C", "C", "C", "C", "C", "C", "C", "C", "C", "C", "C", "C", "C", "C", "C", "C", "C", "C", "C", "C", "C", "C", "C", "C", "C", "C", "C", "C", "C", "C", "C", "C", "C", "C", "C", "C", "C", "C", "C", "C", "C", "C", "C", "C", "C", "C", "C", "C", "C", "C", "C", "C", "C", "C", "C", "C", "C", "C", "C", "C", "C", "C", "C", "C", "C", "C", "C", "C", "C", "C", "C", "C", "C", "C", "C", "C", "C", "C", "C", "C", "C", "C", "C", "C", "C", "C", "C", "C", "C", "C", "C", "C", "C", "C", "C", "C", "C", "C", "C", "C", "C", "C", "C", "C", "C", "C", "C", "C", "C", "C", "C", "C", "C", "C", "C", "C", "C", "C", "C", "C", "C", "C", "C", "C", "C", "C", "C", "C", "C", "C", "C", "C", "C", "C", "C", "C", "C", "C", "C", "C", "C", "C", "C", "C", "C", "C", "C", "C", "C", "C", "C", "C", "C", "C", "H", "H", "H", "H", "H", "H", "H", "H", "B", "B", "B", "B", "B", "B", "B", "B", "B", "B", "B", "B", "B", "B", "W", "W", "W", "W", "W", "W", "W", "B", "B", "B", "B", "B", "B", "B", "B", "B", "B", "B", "B", "B", "B", "W", "W", "W", "W", "W", "W", "W", "B", "B", "B", "B", "B", "B", "B", "B", "B", "B", "B", "B", "B", "B", "W", "W", "W", "W", "W", "W", "W", "B", "B", "B", "B", "B", "B", "B"], "cartesian_positions_angstrom": [[-2.184, -2.948, -14.977], [-4.702, -1.509, -14.977], [-2.184, -5.826, -14.977], [-4.702, -10.141, -14.977], [-4.702, -4.387, -14.977], [-4.702, -7.264, -14.977], [-2.184, -8.703, -14.977], [-3.858, -2.946, -13.36], [-6.375, -10.14, -13.36], [-1.34, -4.385, -13.36], [-6.375, -7.262, -13.359], [-1.34, -1.507, -13.359], [-3.858, -5.824, -13.359], [-3.858, -8.701, -13.358], [-2.174, -8.7, -11.71], [-4.691, -4.383, -11.71], [-2.174, -2.945, -11.71], [-4.691, -10.138, -11.708], [-5.536, -2.946, -11.709], [-4.692, -1.506, -11.709], [-2.174, -5.822, -11.709], [-4.691, -7.261, -11.708], [-3.018, -4.384, -11.71], [-5.535, -8.7, -11.71], [-3.017, -1.507, -11.709], [-3.018, -10.139, -11.706], [-3.018, -7.262, -11.707], [-5.535, -5.823, -11.708], [-6.295, -10.046, -8.94], [-1.265, -2.529, -8.945], [-6.296, -7.568, -8.945], [-1.264, -5.014, -8.943], [-3.772, -10.052, -8.952], [-3.78, -5.016, -8.946], [-3.774, -2.542, -8.941], [-3.778, -7.577, -8.942], [-6.295, -9.615, -7.938], [-1.262, -2.963, -7.945], [-3.777, -8.006, -7.94], [-3.776, -9.625, -7.949], [-6.296, -8.0, -7.944], [-3.782, -4.587, -7.944], [-3.778, -2.971, -7.939], [-1.263, -4.58, -7.943], [-5.034, -9.975, -7.128], [-5.042, -4.938, -7.131], [-2.519, -9.974, -7.128], [-2.52, -2.614, -7.13], [-2.522, -4.938, -7.132], [-5.04, -2.614, -7.131], [-5.038, -7.649, -7.129], [-2.517, -7.65, -7.128], [-5.037, -1.26, -6.317], [-2.519, -1.259, -6.316], [-2.52, -6.292, -6.318], [-5.039, -6.292, -6.318], [-5.037, -3.776, -6.143], [-5.037, -8.812, -6.139], [-2.52, -3.777, -6.142], [-2.518, -8.813, -6.141], [-3.778, -1.262, -5.391], [-1.261, -1.261, -5.388], [-6.298, -6.294, -5.39], [-3.78, -6.294, -5.392], [-1.261, -3.778, -5.296], [-3.778, -3.778, -5.293], [-6.297, -8.812, -5.288], [-3.775, -8.812, -5.292], [-1.26, -2.511, -4.45], [-6.293, -7.541, -4.448], [-3.776, -2.509, -4.45], [-3.776, -5.047, -4.45], [-1.258, -5.043, -4.449], [-3.778, -7.544, -4.452], [-3.776, -0.015, -4.45], [-1.259, -0.01, -4.45], [-5.036, -10.071, -3.561], [-5.036, -7.553, -3.561], [-5.036, -5.036, -3.561], [-2.518, -10.071, -3.561], [-2.518, -7.553, -3.561], [-2.518, -5.036, -3.561], [-2.518, -2.518, -3.561], [-5.036, -2.518, -3.561], [-5.036, -8.812, -2.67], [-5.036, -6.294, -2.67], [-5.036, -3.777, -2.67], [-2.518, -8.812, -2.67], [-2.518, -6.294, -2.67], [-2.518, -3.777, -2.67], [-2.518, -1.259, -2.67], [-5.036, -1.259, -2.67], [-1.259, -1.259, -1.78], [-3.777, -8.812, -1.78], [-3.777, -6.294, -1.78], [-3.777, -1.259, -1.78], [-6.294, -8.812, -1.78], [-6.294, -6.294, -1.78], [-1.259, -3.777, -1.78], [-3.777, -3.777, -1.78], [-3.777, -10.071, -0.89], [-3.777, -7.553, -0.89], [-3.777, -5.036, -0.89], [-3.777, 0.0, -0.89], [-6.294, -7.553, -0.89], [-6.294, -5.036, -0.89], [-1.259, -2.518, -0.89], [-3.777, -2.518, -0.89], [-5.036, -2.518, 0.0], [-2.518, -10.071, 0.0], [-2.518, -7.553, 0.0], [-2.518, -2.518, 0.0], [-5.036, -10.071, 0.0], [-5.036, -7.553, 0.0], [-5.036, -5.036, 0.0], [-2.518, -5.036, 0.0], [-5.036, -1.259, 0.89], [-2.518, -8.812, 0.89], [-2.518, -6.294, 0.89], [-2.518, -1.259, 0.89], [-5.036, -8.812, 0.89], [-5.036, -6.294, 0.89], [-5.036, -3.777, 0.89], [-2.518, -3.777, 0.89], [-3.777, -3.777, 1.78], [-3.777, -1.259, 1.78], [-6.294, -8.812, 1.78], [-1.259, -3.777, 1.78], [-1.259, -1.259, 1.78], [-3.777, -8.812, 1.78], [-3.777, -6.294, 1.78], [-6.294, -6.294, 1.78], [-3.777, -2.518, 2.67], [-6.294, -10.071, 2.67], [-6.294, -7.553, 2.67], [-1.259, -2.518, 2.67], [-3.777, -10.071, 2.67], [-3.777, -7.553, 2.67], [-3.777, -5.036, 2.67], [-1.259, -5.036, 2.67], [-2.518, -5.036, 3.561], [-2.518, -2.518, 3.561], [-5.036, -10.071, 3.561], [-5.036, -5.036, 3.561], [-5.036, -2.518, 3.561], [-2.518, -10.071, 3.561], [-2.518, -7.553, 3.561], [-5.036, -7.553, 3.561], [-5.037, -6.28, 4.449], [-5.04, -8.825, 4.448], [-2.52, -3.791, 4.449], [-2.518, -1.246, 4.447], [-2.52, -8.826, 4.449], [-5.037, -3.791, 4.449], [-5.039, -1.246, 4.446], [-2.522, -6.28, 4.448], [-6.298, -6.281, 5.335], [-3.78, -8.827, 5.336], [-3.779, -3.786, 5.337], [-1.261, -3.793, 5.337], [-3.78, -1.246, 5.335], [-1.26, -1.248, 5.336], [-6.297, -8.828, 5.339], [-3.779, -6.278, 5.337], [-1.261, -2.52, 6.177], [-6.296, -7.553, 6.176], [-3.778, -7.553, 6.173], [-3.778, -2.517, 6.178], [-3.782, -10.074, 6.275], [-6.299, -10.073, 6.28], [-6.302, -5.037, 6.28], [-3.782, -5.032, 6.279], [-2.519, -2.519, 7.028], [-2.52, -7.553, 7.026], [-5.037, -7.554, 7.023], [-5.037, -2.516, 7.028], [-2.521, 0.0, 7.205], [-7.56, -10.071, 7.203], [-2.524, -5.035, 7.207], [-5.043, -5.035, 7.204], [-2.52, -6.391, 8.013], [-2.52, -3.681, 8.019], [-5.039, -8.714, 8.014], [-5.037, -1.352, 8.017], [-5.04, -3.68, 8.016], [-2.52, -1.355, 8.017], [-2.522, -8.718, 8.012], [-5.041, -6.391, 8.012], [-3.781, -6.742, 8.822], [-1.26, -1.711, 8.825], [-1.263, -3.325, 8.83], [-3.778, -1.707, 8.83], [-6.297, -6.747, 8.825], [-6.3, -8.361, 8.824], [-3.779, -8.357, 8.822], [-3.78, -3.322, 8.826], [-3.784, -6.313, 9.824], [-3.78, -8.786, 9.824], [-3.781, -1.276, 9.83], [-6.305, -8.788, 9.827], [-1.26, -1.282, 9.827], [-6.296, -6.321, 9.829], [-1.274, -3.758, 9.83], [-3.785, -3.747, 9.83], [-3.031, -9.772, 12.596], [-5.549, -5.456, 12.597], [-3.032, -4.017, 12.596], [-3.032, -1.14, 12.596], [-0.514, -2.578, 12.599], [-4.705, -4.018, 12.599], [-4.704, -1.14, 12.599], [-4.705, -9.772, 12.6], [-2.188, -5.456, 12.6], [-2.187, -2.578, 12.602], [-5.549, -8.333, 12.599], [-3.031, -6.895, 12.599], [-2.187, -8.333, 12.602], [-4.705, -6.895, 12.601], [-3.868, -2.576, 14.248], [-6.385, -9.77, 14.249], [-3.868, -5.453, 14.249], [-1.35, -1.137, 14.249], [-1.35, -4.015, 14.249], [-6.385, -6.892, 14.25], [-3.868, -8.331, 14.25], [-2.196, -2.578, 15.865], [-4.714, -1.14, 15.865], [-4.714, -4.017, 15.865], [-4.714, -6.894, 15.865], [-4.714, -9.772, 15.865], [-2.196, -8.333, 15.865], [-2.197, -5.456, 15.865], [-3.87, -8.334, 16.5], [-6.388, -6.896, 16.5], [-3.87, -5.457, 16.5], [-1.353, -1.141, 16.5], [-6.388, -9.773, 16.5], [-1.353, -4.018, 16.5], [-3.87, -2.58, 16.5], [-2.196, -8.332, 18.078], [-4.714, -6.893, 18.078], [-2.197, -5.455, 18.078], [-4.714, -1.139, 18.078], [-4.714, -9.771, 18.078], [-4.714, -4.016, 18.078], [-2.197, -2.577, 18.078], [-3.877, -8.331, 19.751], [-6.394, -6.892, 19.751], [-3.877, -5.454, 19.751], [-1.359, -1.138, 19.751], [-6.394, -9.77, 19.751], [-1.359, -4.015, 19.751], [-3.877, -2.576, 19.751], [-3.034, -9.77, 19.752], [-5.551, -8.331, 19.752], [-3.034, -6.893, 19.752], [-0.516, -2.576, 19.752], [-3.034, -1.138, 19.752], [-5.551, -5.454, 19.752], [-3.034, -4.015, 19.752], [-2.198, -8.33, 21.424], [-4.716, -6.892, 21.424], [-2.198, -5.453, 21.424], [-4.716, -1.137, 21.424], [-4.716, -9.769, 21.423], [-4.716, -4.014, 21.424], [-2.198, -2.576, 21.424], [-3.874, -8.332, 23.002], [-6.391, -6.894, 23.002], [-3.874, -5.455, 23.002], [-1.356, -1.139, 23.001], [-6.392, -9.771, 23.001], [-1.356, -4.016, 23.001], [-3.874, -2.577, 23.001]]}, "structure_relaxed_in_r2scan": {"lattice_angstrom": [[-5.035, 0.0, 0.0], [-2.518, -10.071, 0.0], [2.498, 1.807, 38.648]], "species": ["B", "B", "B", "B", "B", "B", "B", "W", "W", "W", "W", "W", "W", "W", "B", "B", "B", "B", "B", "B", "B", "B", "B", "B", "B", "B", "B", "B", "H", "H", "H", "H", "H", "H", "H", "H", "C", "C", "C", "C", "C", "C", "C", "C", "C", "C", "C", "C", "C", "C", "C", "C", "C", "C", "C", "C", "C", "C", "C", "C", "C", "C", "C", "C", "C", "C", "C", "C", "C", "C", "C", "C", "C", "C", "C", "C", "C", "C", "C", "C", "C", "C", "C", "C", "C", "C", "C", "C", "C", "C", "C", "C", "C", "C", "C", "C", "C", "C", "C", "C", "C", "C", "C", "C", "C", "C", "C", "C", "C", "C", "C", "C", "C", "C", "C", "C", "C", "C", "C", "C", "C", "C", "C", "C", "C", "C", "C", "C", "C", "C", "C", "C", "C", "C", "C", "C", "C", "C", "C", "C", "C", "C", "C", "C", "C", "C", "C", "C", "C", "C", "C", "C", "C", "C", "C", "C", "C", "C", "C", "C", "C", "C", "C", "C", "C", "C", "C", "C", "C", "C", "C", "C", "C", "C", "C", "C", "C", "C", "C", "C", "C", "C", "C", "C", "C", "C", "C", "C", "C", "C", "C", "C", "C", "C", "C", "C", "H", "H", "H", "H", "H", "H", "H", "H", "B", "B", "B", "B", "B", "B", "B", "B", "B", "B", "B", "B", "B", "B", "W", "W", "W", "W", "W", "W", "W", "B", "B", "B", "B", "B", "B", "B", "B", "B", "B", "B", "B", "B", "B", "W", "W", "W", "W", "W", "W", "W", "B", "B", "B", "B", "B", "B", "B", "B", "B", "B", "B", "B", "B", "B", "W", "W", "W", "W", "W", "W", "W", "B", "B", "B", "B", "B", "B", "B"], "cartesian_positions_angstrom": [[-2.177, -2.946, -15.009], [-4.694, -1.507, -15.009], [-2.177, -5.824, -15.009], [-4.694, -10.14, -15.009], [-4.694, -4.385, -15.009], [-4.694, -7.262, -15.009], [-2.177, -8.701, -15.009], [-3.85, -2.945, -13.399], [-6.368, -10.139, -13.399], [-1.332, -4.385, -13.399], [-6.368, -7.262, -13.399], [-1.333, -1.507, -13.399], [-3.85, -5.823, -13.399], [-3.85, -8.7, -13.399], [-2.167, -8.7, -11.759], [-4.685, -4.384, -11.759], [-2.167, -2.946, -11.76], [-4.685, -10.139, -11.76], [-5.529, -2.946, -11.737], [-4.685, -1.507, -11.756], [-2.167, -5.823, -11.757], [-4.685, -7.261, -11.759], [-3.011, -4.385, -11.738], [-5.529, -8.701, -11.737], [-3.011, -1.507, -11.735], [-3.011, -10.14, -11.737], [-3.011, -7.262, -11.738], [-5.529, -5.824, -11.735], [-6.296, -10.05, -8.955], [-1.257, -2.529, -8.946], [-6.298, -7.582, -8.951], [-1.257, -5.016, -8.939], [-3.768, -10.068, -8.947], [-3.772, -5.013, -8.931], [-3.777, -2.548, -8.94], [-3.768, -7.579, -8.945], [-6.291, -9.627, -7.948], [-1.258, -2.957, -7.942], [-3.772, -8.008, -7.942], [-3.774, -9.636, -7.945], [-6.293, -8.001, -7.942], [-3.772, -4.588, -7.926], [-3.775, -2.969, -7.933], [-1.258, -4.585, -7.937], [-5.034, -9.98, -7.13], [-5.035, -4.942, -7.124], [-2.512, -9.981, -7.132], [-2.517, -2.613, -7.124], [-2.512, -4.942, -7.121], [-5.035, -2.613, -7.125], [-5.03, -7.65, -7.129], [-2.517, -7.651, -7.124], [-5.029, -1.26, -6.322], [-2.514, -1.258, -6.321], [-2.514, -6.298, -6.321], [-5.029, -6.298, -6.323], [-5.038, -3.777, -6.138], [-5.033, -8.816, -6.146], [-2.514, -3.776, -6.14], [-2.515, -8.819, -6.141], [-3.772, -1.26, -5.388], [-1.253, -1.258, -5.39], [-6.289, -6.295, -5.392], [-3.772, -6.292, -5.388], [-1.26, -3.776, -5.289], [-3.774, -3.774, -5.296], [-6.29, -8.814, -5.295], [-3.775, -8.81, -5.292], [-1.259, -2.508, -4.45], [-6.296, -7.547, -4.453], [-3.778, -2.508, -4.448], [-3.776, -5.04, -4.451], [-1.259, -5.044, -4.453], [-3.776, -7.542, -4.45], [-3.777, -0.008, -4.452], [-1.258, -0.007, -4.451], [-5.036, -10.071, -3.561], [-5.036, -7.553, -3.561], [-5.036, -5.036, -3.561], [-2.518, -10.071, -3.561], [-2.518, -7.553, -3.561], [-2.518, -5.036, -3.561], [-2.518, -2.518, -3.561], [-5.036, -2.518, -3.561], [-5.036, -8.812, -2.67], [-5.036, -6.294, -2.67], [-5.036, -3.777, -2.67], [-2.518, -8.812, -2.67], [-2.518, -6.294, -2.67], [-2.518, -3.777, -2.67], [-2.518, -1.259, -2.67], [-5.036, -1.259, -2.67], [-1.259, -1.259, -1.78], [-3.777, -8.812, -1.78], [-3.777, -6.294, -1.78], [-3.777, -1.259, -1.78], [-6.294, -8.812, -1.78], [-6.294, -6.294, -1.78], [-1.259, -3.777, -1.78], [-3.777, -3.777, -1.78], [-3.777, -10.071, -0.89], [-3.777, -7.553, -0.89], [-3.777, -5.036, -0.89], [-3.777, 0.0, -0.89], [-6.294, -7.553, -0.89], [-6.294, -5.036, -0.89], [-1.259, -2.518, -0.89], [-3.777, -2.518, -0.89], [-5.036, -2.518, 0.0], [-2.518, -10.071, 0.0], [-2.518, -7.553, 0.0], [-2.518, -2.518, 0.0], [-5.036, -10.071, 0.0], [-5.036, -7.553, 0.0], [-5.036, -5.036, 0.0], [-2.518, -5.036, 0.0], [-5.036, -1.259, 0.89], [-2.518, -8.812, 0.89], [-2.518, -6.294, 0.89], [-2.518, -1.259, 0.89], [-5.036, -8.812, 0.89], [-5.036, -6.294, 0.89], [-5.036, -3.777, 0.89], [-2.518, -3.777, 0.89], [-3.777, -3.777, 1.78], [-3.777, -1.259, 1.78], [-6.294, -8.812, 1.78], [-1.259, -3.777, 1.78], [-1.259, -1.259, 1.78], [-3.777, -8.812, 1.78], [-3.777, -6.294, 1.78], [-6.294, -6.294, 1.78], [-3.777, -2.518, 2.67], [-6.294, -10.071, 2.67], [-6.294, -7.553, 2.67], [-1.259, -2.518, 2.67], [-3.777, -10.071, 2.67], [-3.777, -7.553, 2.67], [-3.777, -5.036, 2.67], [-1.259, -5.036, 2.67], [-2.518, -5.036, 3.561], [-2.518, -2.518, 3.561], [-5.036, -10.071, 3.561], [-5.036, -5.036, 3.561], [-5.036, -2.518, 3.561], [-2.518, -10.071, 3.561], [-2.518, -7.553, 3.561], [-5.036, -7.553, 3.561], [-5.041, -6.28, 4.453], [-5.04, -8.826, 4.451], [-2.52, -3.791, 4.452], [-2.52, -1.245, 4.454], [-2.524, -8.826, 4.452], [-5.037, -3.789, 4.453], [-5.037, -1.246, 4.455], [-2.523, -6.28, 4.453], [-6.3, -6.278, 5.345], [-3.782, -8.825, 5.343], [-3.778, -3.796, 5.345], [-1.261, -3.791, 5.344], [-3.778, -1.244, 5.347], [-1.261, -1.244, 5.346], [-6.3, -8.824, 5.343], [-3.782, -6.281, 5.344], [-1.259, -2.519, 6.18], [-6.296, -7.552, 6.182], [-3.779, -7.554, 6.181], [-3.778, -2.521, 6.181], [-3.777, -10.068, 6.287], [-6.289, -10.069, 6.284], [-6.293, -5.033, 6.289], [-3.772, -5.039, 6.289], [-2.518, -2.522, 7.029], [-2.521, -7.55, 7.031], [-5.037, -7.556, 7.032], [-5.037, -2.519, 7.03], [-2.517, -0.0, 7.212], [-7.549, -10.072, 7.209], [-2.515, -5.038, 7.215], [-5.032, -5.036, 7.211], [-2.52, -6.387, 8.024], [-2.522, -3.684, 8.02], [-5.036, -8.722, 8.019], [-5.039, -1.353, 8.019], [-5.038, -3.685, 8.017], [-2.524, -1.355, 8.014], [-2.517, -8.719, 8.016], [-5.039, -6.387, 8.016], [-3.782, -6.739, 8.833], [-1.265, -1.707, 8.834], [-1.261, -3.335, 8.839], [-3.779, -1.716, 8.828], [-6.295, -6.74, 8.835], [-6.294, -8.367, 8.832], [-3.777, -8.366, 8.828], [-3.782, -3.332, 8.832], [-3.78, -6.303, 9.834], [-3.778, -8.801, 9.829], [-3.782, -1.296, 9.835], [-6.293, -8.804, 9.831], [-1.266, -1.283, 9.84], [-6.297, -6.303, 9.834], [-1.264, -3.761, 9.845], [-3.782, -3.754, 9.838], [-3.03, -9.772, 12.613], [-5.548, -5.456, 12.613], [-3.03, -4.017, 12.615], [-3.03, -1.14, 12.616], [-0.512, -2.578, 12.615], [-4.704, -4.016, 12.636], [-4.704, -1.139, 12.638], [-4.704, -9.771, 12.635], [-2.186, -5.455, 12.634], [-2.186, -2.578, 12.636], [-5.548, -8.333, 12.615], [-3.03, -6.895, 12.615], [-2.186, -8.332, 12.637], [-4.704, -6.894, 12.637], [-3.869, -2.578, 14.276], [-6.387, -9.771, 14.277], [-3.869, -5.455, 14.277], [-1.352, -1.139, 14.277], [-1.351, -4.016, 14.277], [-6.387, -6.893, 14.277], [-3.869, -8.333, 14.277], [-2.196, -2.578, 15.886], [-4.714, -1.139, 15.886], [-4.714, -4.017, 15.886], [-4.714, -6.894, 15.886], [-4.714, -9.772, 15.886], [-2.196, -8.333, 15.886], [-2.196, -5.456, 15.886], [-3.869, -8.333, 16.479], [-6.386, -6.894, 16.479], [-3.869, -5.456, 16.479], [-1.351, -1.139, 16.479], [-6.386, -9.772, 16.479], [-1.351, -4.017, 16.479], [-3.869, -2.578, 16.479], [-2.193, -8.333, 18.098], [-4.711, -6.894, 18.098], [-2.193, -5.455, 18.098], [-4.711, -1.139, 18.098], [-4.711, -9.771, 18.098], [-4.711, -4.016, 18.098], [-2.193, -2.578, 18.098], [-3.874, -8.332, 19.762], [-6.392, -6.893, 19.762], [-3.874, -5.454, 19.762], [-1.357, -1.138, 19.762], [-6.392, -9.77, 19.762], [-1.357, -4.016, 19.762], [-3.874, -2.577, 19.762], [-3.033, -9.772, 19.762], [-5.551, -8.333, 19.762], [-3.033, -6.894, 19.762], [-0.515, -2.578, 19.762], [-3.033, -1.139, 19.762], [-5.55, -5.456, 19.762], [-3.033, -4.017, 19.762], [-2.193, -8.332, 21.427], [-4.711, -6.894, 21.427], [-2.193, -5.455, 21.427], [-4.711, -1.139, 21.427], [-4.711, -9.771, 21.427], [-4.711, -4.016, 21.427], [-2.193, -2.578, 21.427], [-3.869, -8.333, 23.046], [-6.387, -6.894, 23.046], [-3.869, -5.456, 23.046], [-1.351, -1.139, 23.046], [-6.387, -9.772, 23.046], [-1.351, -4.017, 23.046], [-3.869, -2.578, 23.046]]}}], "notes_on_the_results": {"notes": ["the relaxation of cell 1 stopped before it had settled, so those values aren't a fully relaxed interface's", "at hole barriers under 0.59 eV the Fermi level is inside r²SCAN's own valence band, whose holes may hold the barrier up", "the search could add or remove atoms at the chemical potentials given, as if from a reservoir, and the interface energy includes what that gained; had the two crystals been their only source, with pure elements left over, the same cells would give 2.29 J/m², or less if those elements reacted in turn"]}, "run_times": ["structure search with the learned potential PET-MAD, 2 runs (202 to 274 atoms): 1,669 to 2,950 s each on 16 vCPUs (AMD EPYC).", "r²SCAN relaxation in our DFT code, 2 runs (202 to 274 atoms): 353 to 641 s each on 16 vCPUs (Intel Xeon).", "r²SCAN single point in our DFT code (274 atoms): 2,244 s on 16 vCPUs (Intel Xeon).", "relaxation with the learned potential PET-MAD (404 atoms): 841 s on 16 vCPUs (Intel Xeon).", "r²SCAN relaxation in our DFT code (404 atoms): 4,278 s on 16 vCPUs (Intel Xeon).", "r²SCAN single point in our DFT code (404 atoms): 1,018 s on 16 vCPUs (Intel Xeon)."]}